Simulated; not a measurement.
{"formula": "Sr9Sn3O2", "space_group": "P-3m1", "property": "surface energy and band edges", "of": {"face": "(0 1 -1 2)", "termination": "half a plane of Sr, with Sr3Sn3O2 at 1.85 Å beneath it as cut"}, "method": {"name": "r²SCAN on a slab, with HSE06 for the band edges that are marked so", "program": "dft", "known_error": "In our tests on ten faces, ionisation energies were on average 0.4 eV off in HSE06 and 0.8 in r²SCAN, and up to 1.1 and 1.7 too low (MgO), and seven faces' affinities 0.3 and 0.4 eV off on average, and up to 0.9 and 1.2; the surface energy is untested."}, "notes": ["The cut leaves half of one plane on each side, and a face that ends in a whole plane can have very different values.", "The cut breaks 15.6 Sr–Sn (3.68 to 3.72 Å) and 3.5 Sr–O (2.55 to 2.59 Å) bonds per nm², for the two new faces together.", "The slab is bare and stoichiometric. A learned potential (PET-OMat) chose its cut and starting positions, from which r²SCAN relaxed it, with its middle held. A reconstruction may have been missed.", "The values leave out spin–orbit coupling."], "caution": "Some of these results are doubtful; see the notes after them.", "structure": {"cell": {"a": 7.385, "c": 9.053}, "sites": [["Sr", "3e", 0.5, 0, 0], ["Sr", "6i", 0.1709, 0.8291, 0.327], ["Sn", "1a", 0, 0, 0], ["Sn", "2d", "1/3", "2/3", 0.6682], ["O", "2d", "1/3", "2/3", 0.1629]], "relaxed_in": "r²SCAN", "starting_structure": "a calculated one from the Alexandria database", "slab": {"atoms": 70, "thickness_A": 18.5, "surface_cell": {"a": 7.39, "b": 15.67, "gamma": 90.0}}}, "values": {"surface_energy_J_per_m2": 0.56, "ionisation_energy_eV": 1.96, "electron_affinity_eV": 1.8, "ionisation_energy_hse06_eV": 2.03, "electron_affinity_hse06_eV": 1.69, "gap_at_face_eV": 0.16, "tensile_surface_stress_averaged_over_directions_N_per_m": 0.8, "outer_atoms_move_out_from_slab_middle_A": {"Sr": {"least": -0.44, "greatest": -0.22}}}, "ground_state": {"method": "r²SCAN", "program": "dft", "energy_above_hull_meV_per_atom": 49, "magnetic_order": "none"}, "notes_on_the_results": {"notes": ["Relaxing moves Sr atoms by up to 1.5 Å, so the values are of a face that has rearranged, and may no longer end as it was cut.", "The remaining notes are on the crystal's structure and ground state.", "In r²SCAN, a gap as narrow as this crystal's is often half the real one, or less."]}, "run_times": {"this_property": ["The learned potential PET-OMat, first guess at the structure, which DFT may not use (14 atoms): 7 s on 4 vCPUs (Intel Xeon).", "The learned potential PET-OMat, screening and relaxations of candidate slabs, 4 runs (at most 128 atoms): from 36 s (1 face) to 5.9 min (12 faces) on 16 vCPUs, summing to 8.9 min.", "r²SCAN relaxation in a fixed cell, 6 runs (cell with vacuum): from 16 s (28 atoms, 25 k-points, 4 steps) to 2.6 min (42 atoms, 20 k-points, 5 steps) on 16 vCPUs (Intel Xeon), summing to 7.5 min.", "r²SCAN single point, 8 runs: from 9 s (14 atoms, 8×8×8 k-mesh) to 3.3 min (42 atoms, 48 k-points, cell with vacuum) on 16 vCPUs, summing to 8.6 min.", "r²SCAN single point (28 atoms, 9 k-points, cell with vacuum): 66 s on 4 vCPUs (Intel Xeon).", "r²SCAN single point (14 atoms, 80 k-points): 33 s on 4 vCPUs (Intel Xeon 6975P-C).", "r²SCAN single point, 2 runs: 40 s (14 atoms, 528 k-points) and 59 s (28 atoms, 48 k-points, cell with vacuum) on 16 vCPUs (AMD EPYC).", "r²SCAN single point with band energies (70 atoms, 8 k-points, bands at 14 k-points, cell with vacuum): 6.8 min on 16 vCPUs (Intel Xeon).", "r²SCAN single point with band energies, 2 runs (14 atoms, bands at 1 k-point): 11 s (36 k-points) and 16 s (4×4×4 k-mesh) on 4 vCPUs (Intel Xeon).", "HSE06 single point with band energies, 4 runs (14 atoms, 36 k-points): from 24 s to 59 s (both of those: bands at 3 k-points) on 16 vCPUs, summing to 2.5 min.", "HSE06 single point, 3 runs (cell with vacuum): from 75 s (28 atoms, 9 k-points) to 7.2 min (42 atoms, 6 k-points) on 16 vCPUs (Intel Xeon), summing to 11 min.", "r²SCAN relaxation in a fixed cell (28 atoms, 9 k-points, cell with vacuum, 7 steps): 5 s on one H100 GPU.", "r²SCAN relaxation in a fixed cell (28 atoms, 20 k-points, cell with vacuum, 4 steps): 62 s on 16 vCPUs (AMD EPYC).", "Together these used 13 vCPU-hours and 5 s of an H100.", "These runs were for 3 cuts of its faces together."]}}